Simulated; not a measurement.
{"formula": "K2Fe(SO4)2·2H2O", "space_group": "P-1", "property": "electronic permittivity and Born charges", "method": {"name": "HSE06 perturbation theory, with the ions held, on the structure from r²SCAN+U (U = 2.5 eV on Fe), in its magnetic order", "program": "dft", "known_error": "In our tests of HSE06 on 15 magnetic insulators, beside four in which it gave no value or didn't finish, the electronic permittivity was typically 6% from the measured one, and no crystal's mean error was much over 10%, except in two compounds of Eu, whose values were 20 and 51% too high, but no tested crystal was molecular or hydrogen-bonded."}, "notes": ["The indices and the reflectance, at normal incidence, hold well below the gap and above the vibrations, and the polarisability is by Clausius and Mossotti's relation. A single permittivity is a mean over directions, and the single index and the reflectance follow from the mean electronic permittivity. The principal indices are listed lowest first, and the birefringence is their spread.", "Tensors have x along a and y in the plane of a and b, and a Born tensor is that of the atom at its site's listed position, with a row for each direction of the field. An element's sites are numbered in the structure's order.", "The structure's stability wasn't tested in HSE06.", "The remaining notes are on the crystal's structure and ground state.", "In our tests on oxides, the gap in r²SCAN with a U missed measured ones by 0.5 eV on average, and was about as often too wide as too narrow.", "r²SCAN+U can choose the wrong magnetic order, or give one to a crystal that really has none."], "structure": {"cell": {"a": 6.493, "b": 7.298, "c": 10.683, "alpha": 72.74, "beta": 73.56, "gamma": 69.41}, "sites": [["K", "2i", 0.2091, 0.2484, 0.1004], ["K", "2i", 0.2643, 0.7386, 0.4237], ["Fe", "2i", 0.2489, 0.0246, 0.7512], ["H", "2i", 0.1561, 0.4245, 0.712], ["H", "2i", 0.2748, 0.6498, 0.857], ["H", "2i", 0.352, 0.3288, 0.7945], ["H", "2i", 0.3656, 0.6774, 0.7023], ["S", "2i", 0.2523, 0.7763, 0.075], ["S", "2i", 0.2706, 0.2265, 0.4165], ["O", "2i", 0.0727, 0.3669, 0.3645], ["O", "2i", 0.0997, 0.8799, 0.184], ["O", "2i", 0.143, 0.6561, 0.0424], ["O", "2i", 0.1967, 0.0991, 0.5475], ["O", "2i", 0.2352, 0.7256, 0.7711], ["O", "2i", 0.2864, 0.31, 0.7292], ["O", "2i", 0.3066, 0.9336, 0.9555], ["O", "2i", 0.4017, 0.0904, 0.3211], ["O", "2i", 0.4158, 0.3338, 0.4295], ["O", "2i", 0.4618, 0.6495, 0.1215]], "relaxed_in": "r²SCAN+U (U = 2.5 eV on Fe)", "starting_structure": "a calculated one from the Materials Project"}, "values": {"electronic_permittivity": 2.36, "refractive_index": 1.54, "principal_refractive_indices": [1.507, 1.544, 1.557], "birefringence": 0.05, "reflectance_below_the_gap": 0.045, "electronic_polarisability_Å3_per_formula_unit": 16.5, "electronic_permittivity_tensor": [[2.36, -0.06, -0.02], [-0.06, 2.31, 0.01], [-0.02, 0.01, 2.41]], "born_charges_e": [{"site": "K1", "mean": 1.22, "tensor": [[1.3, 0.09, -0.01], [0.1, 1.19, 0.05], [0, 0.05, 1.16]]}, {"site": "K2", "mean": 1.22, "tensor": [[1.32, 0.07, 0.01], [0.09, 1.19, 0.04], [0, 0.03, 1.15]]}, {"site": "Fe", "mean": 2.33, "tensor": [[2.15, -0.24, -0.28], [-0.48, 2.2, 0], [-0.33, 0.16, 2.62]]}, {"site": "H1", "mean": 0.6, "tensor": [[0.66, -0.28, 0.12], [-0.3, 0.65, -0.21], [0.13, -0.21, 0.47]]}, {"site": "H2", "mean": 0.55, "tensor": [[0.32, -0.05, 0.04], [-0.06, 0.5, 0.09], [0.02, 0.02, 0.84]]}, {"site": "H3", "mean": 0.64, "tensor": [[1.03, 0.14, 0.38], [0.07, 0.32, -0.01], [0.34, 0.02, 0.57]]}, {"site": "H4", "mean": 0.64, "tensor": [[0.67, -0.11, -0.45], [-0.05, 0.43, 0.11], [-0.39, 0.16, 0.83]]}, {"site": "S1", "mean": 3.47, "tensor": [[3.35, -0.48, -0.18], [-0.06, 3.4, 0.13], [0.03, -0.06, 3.66]]}, {"site": "S2", "mean": 3.46, "tensor": [[3.36, -0.29, -0.07], [-0.15, 3.38, 0.06], [-0.3, -0.17, 3.65]]}, {"site": "O1", "mean": -1.45, "tensor": [[-1.7, 0.66, -0.33], [0.66, -1.43, 0.29], [-0.29, 0.31, -1.21]]}, {"site": "O2", "mean": -1.58, "tensor": [[-1.43, 0.52, 0.5], [0.44, -1.52, -0.65], [0.44, -0.68, -1.79]]}, {"site": "O3", "mean": -1.4, "tensor": [[-1.52, -0.41, -0.15], [-0.52, -1.44, -0.19], [-0.23, -0.21, -1.22]]}, {"site": "O4", "mean": -1.52, "tensor": [[-1.08, 0.01, 0.17], [0, -1.05, 0.38], [0.25, 0.48, -2.42]]}, {"site": "O5", "mean": -1.1, "tensor": [[-0.94, -0.03, 0.28], [-0.11, -1.12, -0.08], [0.24, -0.1, -1.25]]}, {"site": "O6", "mean": -1.09, "tensor": [[-1.28, -0.12, -0.16], [-0.03, -1.1, 0.13], [-0.11, 0.09, -0.89]]}, {"site": "O7", "mean": -1.49, "tensor": [[-1.05, -0.05, 0.15], [-0.08, -1.24, 0.47], [0.16, 0.57, -2.18]]}, {"site": "O8", "mean": -1.56, "tensor": [[-1.27, 0.39, 0.28], [0.35, -1.76, -0.66], [0.3, -0.69, -1.64]]}, {"site": "O9", "mean": -1.44, "tensor": [[-1.87, -0.41, 0.08], [-0.4, -1.29, -0.11], [0.19, -0.02, -1.15]]}, {"site": "O10", "mean": -1.51, "tensor": [[-2.01, 0.59, -0.4], [0.53, -1.3, 0.18], [-0.46, 0.24, -1.21]]}]}, "ground_state": {"method": "r²SCAN+U", "program": "dft", "energy_above_hull_meV_per_atom": 0, "magnetic_order": "antiferromagnetic"}, "run_times": {"this_property": ["HSE06 single point (38 atoms, 8 k-points, spin-polarised): 7.0 min on 16 vCPUs (AMD EPYC).", "HSE06 DFPT permittivity and Born charges with their ground state (38 atoms, 8 k-points, further k-points of its own for the field's response, spin-polarised): 11 min on 32 vCPUs (Intel Xeon).", "Together these used 7.8 vCPU-hours."]}}